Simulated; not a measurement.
{"formula": "Bi2O2S", "space_group": "I4/mmm", "property": "point defect", "of": {"defect": "S vacancy"}, "method": {"name": "r²SCAN supercell at one k-point, searched from several starting structures in PBEsol, corrected for its size, and set against HSE06's band edges", "program": "VASP 6.6.1, with our DFT code for the band edges and the permittivity, and pydefect 0.10.1 for the correction", "known_error": "Seven anion vacancies' levels were 0.6 eV from measured ones on average; formation energies were 0.5 eV off for Schottky and Frenkel pairs, nearly all in halides, and a like calculation of neutral oxygen vacancies was 0.8 eV off."}, "notes": ["The remaining notes are on the crystal's structure and ground state.", "Without spin–orbit coupling, the gap in r²SCAN of a compound of Pb, Bi or Po can be far wider than the real one, as it is in PbTe and Bi₂Te₃.", "With spin–orbit coupling a gap in r²SCAN is usually too narrow, so it needn't be nearer the real one than the gap without."], "caution": "Some of these results are doubtful; see the notes after them.", "structure": {"cell": {"a": 3.839, "c": 12.029}, "sites": [["Bi", "4e", 0, 0, 0.356], ["O", "4d", 0, 0.5, 0.25], ["S", "2a", 0, 0, 0]], "relaxed_in": "r²SCAN", "starting_structure": "a calculated one from the Alexandria database"}, "values": {"host_band_gap_eV": 1.55, "stable_charges": [2, 1, 0], "further_charges_may_be_stable": true, "transition_levels": [{"charges": "+2/+1", "above_valence_band_eV": 1.55, "below_conduction_band_eV": 0.0, "kind": "shallow donor"}, {"charges": "+1/0", "above_valence_band_eV": 1.55, "below_conduction_band_eV": 0.0, "kind": "shallow donor"}], "formation_energy_with_fermi_level_at_valence_band_top_eV": {"+2": -2.05, "+1": -0.5, "0": 1.06}, "formation_energy_with_fermi_level_in_mid_gap_eV": -0.49, "growth_for_these_energies": {"favours_the_defect": "most", "chemical_potentials_from_elements_at_0_K_eV": {"S": -0.92}, "in_equilibrium_with": ["elemental Bi", "solid Bi₁₄O₂₀(SO₄) from the Materials Project"]}, "opposite_growth": {"chemical_potentials_from_elements_at_0_K_eV": {"S": -0.54}, "in_equilibrium_with": ["solid Bi₂OS₂ from the Materials Project", "solid Bi₂O₂(SO₄) from OQMD"], "adds_to_formation_energy_eV": 0.38}}, "ground_state": {"method": "r²SCAN", "program": "our DFT code", "energy_above_hull_meV_per_atom": 0, "magnetic_order": "none"}, "notes_on_the_results": {"notes": ["By its imaginary polar vibration the perfect crystal would distort at 0 K, and these numbers are for the undistorted form.", "Charges from +2 to 0 were calculated, in a supercell of 60 atoms whose images lie 10.9 Å apart. There, at one mean-value k-point, away from Γ, VASP relaxed five defect structures with PBEsol, and then, with r²SCAN, the best at each charge that the defect held. A relaxation stops, often at its first step in the second functional, once it is predicted to gain under 4 meV more in the first or 8 meV in the second, and that gain is counted. One that runs out of steps may have up to 50 meV left. The size correction (after Kumagai and Oba) uses a static permittivity taken as over 200. In our DFT code's perturbation theory with r²SCAN a polar vibration is imaginary, at 36i cm⁻¹, so the crystal has no static permittivity of its own, and that vibration is taken as real and very soft.", "Aligned by the mean electrostatic potential, HSE06's valence-band top lies 0.34 eV below r²SCAN's, and its conduction-band bottom 0.03 eV above r²SCAN's, whose gap is 1.19 eV with the supercell's settings. These values leave out spin–orbit coupling, which narrows the ground state's gap by 0.27 eV. Unless it is said below, a deep level stays put while those edges move, so its depth changes by that edge's shift.", "The level (+2/+1) is shallow: no deeper state of its electron was found by a search that began in PBEsol, and a hydrogen-like model with a calculated band mass of 0.22 free-electron masses binds it by under 0.01 eV. The level (+1/0) is shallow: no deeper state of its electron was found by a search that began in PBEsol, and a hydrogen-like model with a calculated band mass of 0.22 free-electron masses binds it by under 0.01 eV.", "At a charge of +2, its 8 nearest Bi (at first 3.22 Å away) move about 0.1 Å outwards, its 8 nearest O (at first 3.57 Å away) move by under 0.05 Å on average, and its 4 nearest S (at first 3.84 Å away) move about 0.05 Å inwards.", "No run was made at a negative charge, since the search stops where PBEsol shows no level of the defect's own for more electrons, so such a state isn't ruled out.", "O₂ is taken as no richer than at 1000 K and 1 bar, and all else is at 0 K. With the Fermi level less than 1.02 eV above the valence-band top its energy is below zero, so it would form until it had pushed the Fermi level back.", "Another form of this crystal is 3 meV per atom lower, so this one may be unstable to a distortion that this supercell can't hold."]}, "run_times": {"this_property": ["Our DFT code, r²SCAN single point, 2 runs (5 atoms): 5 s (100 k-points) and 6 s (400 k-points) on 4 vCPUs (AMD EPYC).", "Our DFT code, HSE06 single point with band energies (5 atoms, 147 k-points, bands at 6 k-points): 42 s on 16 vCPUs (AMD EPYC).", "Our DFT code, r²SCAN single point with band energies (5 atoms, 243 k-points, bands at 4 k-points): 6 s on 4 vCPUs (AMD EPYC).", "Our DFT code, r²SCAN DFPT Γ-point phonons, permittivity and Born charges with their ground state (5 atoms, 147 k-points, 784-point k-mesh for the density and further k-points of its own for the field's response): 39 s on 4 vCPUs (AMD EPYC).", "Our DFT code, r²SCAN DFPT Γ-point phonons with their ground state (5 atoms, 800 k-points): 16 s on 16 vCPUs (AMD EPYC).", "pydefect, finite-size charge corrections, 5 runs: 2 to 3 s each on 4 vCPUs (AMD EPYC), summing to 12 s.", "Its runs, timed or not, include those on the perfect crystal, and any on an element, but not those behind its hull of competing phases."]}}